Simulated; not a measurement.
{"reaction": "Hf(OMe)3(OtBu) → Hf(OMe)2(OtBu) + OMe", "what": "Loss of OMe from (tert-butoxo)trimethoxohafnium as a radical, in the gas", "ligands": {"OMe": "methoxo", "OtBu": "tert-butoxo"}, "about": "Each species is calculated as one uncharged molecule in vacuum, in its lowest form found, whatever its form in a real solid, liquid or vapour. Molecules are chosen to fill series, and some have never been made.", "series": ["Loss of OMe from M(OMe)3(OtBu) as a radical, in the gas", "Loss of X from Hf(OtBu)X3 as a radical, in the gas", "Loss of OMe from Hf(OMe)3Z as a radical, in the gas"], "method": {"program": "The DFT code, in Gaussian basis sets, with all electrons and scalar relativity (X2C).", "structures": "Shapes, conformers and spins were searched with the learned potential OrbMol-v2. The lowest few of each spin were then relaxed in PBE0-D3(BJ), which also gave the harmonic vibrations. That used x2c-TZVPPall on C and H, and the energies' basis on other atoms.", "energies": "Single points on those structures, each with a search for lower electronic states, in x2c-TZVPPall (quadruple zeta from K on) with added diffuse functions, and with no counterpoise correction. Open shells are unrestricted, and so is a singlet where that lowers it. Each species has the spin that is lowest in ωB97M-V, which is the main method. ωB97M(2) is a double hybrid. Its second-order term can fail badly for a partly filled d shell, above all in the first row.", "CCSD(T)": "On restricted Hartree–Fock orbitals, in x2c-TZVPPall, plus MP2's change on going to x2c-QZVPPall with added diffuse functions. Hf to Hg instead have cc-pwCVTZ-PP and cc-pwCVQZ-PP, with core potentials. The valence is correlated, with any shells just under it, and the rest is frozen. It isn't extrapolated to a complete basis.", "thermal_terms": "An ideal gas at 1 bar, of rigid rotors with PBE0-D3(BJ)'s unscaled harmonic vibrations. The entropy of modes under about 100 cm⁻¹ is damped by Grimme's formula. Only one conformer counts, so entropies and free energies of floppy molecules are rough. All the methods share these terms, and the spin–orbit shift.", "charges_and_bond_orders": "Intrinsic charges and spin populations come from the DFT code's own form of intrinsic atomic orbitals, and bond orders are Wiberg–Mayer indices in similar orbitals.", "spin_orbit_coupling": "Its shift is that of self-consistent two-component PBE0, in a triple-zeta basis with spin–orbit core potentials on heavy atoms. A light degenerate radical has its first-order lowering instead, and a free F, Cl or Br atom has its hydride's shift plus that lowering (an atom's from the DFT code's built-in PBE atom)."}, "check_against_measurements": "This reaction counts as unchecked, as the check had too few cases like it. On 30 measured transition metals' bond enthalpies (nearly all to F, Cl or methyl, and none of them to Zr or Hf), ωB97M-V is off by a mean of 18 kJ/mol (4.8%), and passes the marks that were set beforehand.", "check_of_the_search": "Of 139 random reactions that were searched again, with 2.5 times the effort and other random starts, 0 of 263 species and 2 of 32 saddles came out over 4 kJ/mol lower. The largest fall in a barrier was 41 kJ/mol (13%). The reaction enthalpies moved by a mean of 0.1 kJ/mol (0.04%). That leaves out 1 whose repeat hadn't ended.", "products_less_reactants": {"enthalpy_at_298_K_kJ_per_mol": {"ωB97M-V": 483.5, "PBE0-D3(BJ)": 463.1, "r²SCAN-D4": 459.2, "ωB97M(2)": 485.1, "CCSD(T)": 496.2}, "agreement": "The 5 values agree on its sign. They span 37 kJ/mol, or 8% of ωB97M-V's.", "its_parts_kJ_per_mol": {"ωB97M-V electronic energy": 496.9, "spin–orbit shift": -0.8, "PBE0-D3(BJ) zero-point energy": -13.0, "heating to 298 K": 0.4}, "PBE0-D3(BJ)_entropy_at_298_K_J_per_mol_K": 185, "ωB97M-V_Gibbs_energy_at_1_bar_kJ_per_mol": {"298 K": 428, "500 K": 387, "700 K": 346}, "D3(BJ)_dispersion's_part_of_PBE0's_value_kJ_per_mol": 8.4}, "the_broken_bond_in_PBE0-D3(BJ)": {"ligand": "OMe", "distances_Å": {"Hf–O": 1.916}, "bond_order": 0.96, "relaxed_force_constant_N_per_m": 405, "ligand's_intrinsic_charge_e": -0.39, "ligand's_Bader_charge_e": -0.68, "electronic_energy_to_part_the_unrelaxed_fragments_kJ_per_mol": 505, "their_relaxation_afterwards_kJ_per_mol": {"the rest": -24, "the ligand": -4}}, "ceilings_on_the_rate": {"method": "A rough ceiling, as no path was searched: the equilibrium constant, times the rate at which the two products would rejoin if every collision of hard spheres 5 Å across did so, and at most kT/h. A barrier to rejoining, a change of spin or the need to line up makes the real rate lower, perhaps by powers of ten. It's the forward rate alone, in the high-pressure limit, so a small molecule at a reactor's pressure can be far slower, and a surface far faster. The rates aren't checked against measurements, and an error of 10 kJ/mol changes one 8-fold at 300 °C. The methods share their entropies, whose error can be tenfold too, and isn't in the spread.", "200 °C": {"log10_of_the_rate_per_s": {"ωB97M-V": -33.5, "PBE0-D3(BJ)": -31.2, "r²SCAN-D4": -30.8, "ωB97M(2)": -33.7, "CCSD(T)": -34.9}, "spread_across_methods_in_powers_of_ten": 4.1, "in_ωB97M-V": {"set_by": "the products' parting", "ΔH_kJ_per_mol": 482, "log10_of_the_prefactor_of_exp(−ΔH/RT)_per_s": 19.7}}, "300 °C": {"log10_of_the_rate_per_s": {"ωB97M-V": -24.1, "PBE0-D3(BJ)": -22.2, "r²SCAN-D4": -21.9, "ωB97M(2)": -24.2, "CCSD(T)": -25.2}, "spread_across_methods_in_powers_of_ten": 3.4, "in_ωB97M-V": {"set_by": "the products' parting", "ΔH_kJ_per_mol": 481, "log10_of_the_prefactor_of_exp(−ΔH/RT)_per_s": 19.8}}, "400 °C": {"log10_of_the_rate_per_s": {"ωB97M-V": -17.5, "PBE0-D3(BJ)": -15.9, "r²SCAN-D4": -15.6, "ωB97M(2)": -17.6, "CCSD(T)": -18.5}, "spread_across_methods_in_powers_of_ten": 2.9, "in_ωB97M-V": {"set_by": "the products' parting", "ΔH_kJ_per_mol": 480, "log10_of_the_prefactor_of_exp(−ΔH/RT)_per_s": 19.8}}}, "species": [{"species": "Hf(OMe)3(OtBu)", "name": "(tert-butoxo)trimethoxohafnium", "formula": "C7H18HfO4", "spin": "singlet", "starts_relaxed": {"by the learned potential": 40, "by DFT, until clearly higher": 2}, "in_PBE0-D3(BJ)": {"bonds_to_the_centre": [{"ligand": "OMe", "count": 3, "distances_Å": {"Hf–O": 1.916}, "bond_order": 0.96, "relaxed_force_constant_N_per_m": 405, "ligand's_intrinsic_charge_e": -0.39}, {"ligand": "OtBu", "count": 1, "distances_Å": {"Hf–O": 1.913}, "bond_order": 0.98, "relaxed_force_constant_N_per_m": 403, "ligand's_intrinsic_charge_e": -0.38}], "angles_degrees": {"O–Hf–O": [109, 110]}, "centre's_charge_e": {"intrinsic": 1.56, "Bader": 2.69}, "dipole_moment_D": 0.26, "highest_filled_level_eV": -7.46, "orbital_gap_eV": 7.15, "zero_point_energy_kJ_per_mol": 653.6, "entropy_at_298_K_J_per_mol_K": 614, "strongest_harmonic_infrared_bands_[cm⁻¹,km/mol]": [[490, 194], [1087, 346], [1230, 1844], [3001, 389], [3066, 244]], "atoms_Å": "Hf 0.000 0.000 0.000; C -1.081 -0.333 3.099; O -0.624 -0.225 1.798; H -1.986 -0.949 3.145; H -0.324 -0.795 3.741; H -1.321 0.653 3.513; C -1.874 -1.740 -2.083; O -1.086 -1.033 -1.194; H -1.264 -2.411 -2.697; H -2.615 -2.348 -1.551; H -2.412 -1.061 -2.754; C 3.149 -0.958 -0.229; O 1.824 -0.575 -0.128; H 3.263 -1.791 -0.932; H 3.537 -1.280 0.744; H 3.770 -0.128 -0.584; C -0.817 3.961 0.343; C -0.224 3.200 -0.835; C -1.133 3.308 -2.053; C 1.169 3.722 -1.162; O -0.118 1.848 -0.480; H -0.919 5.023 0.112; H -0.175 3.857 1.219; H -1.803 3.564 0.589; H -0.716 2.738 -2.885; H -1.246 4.347 -2.367; H -2.121 2.906 -1.821; H 1.599 3.155 -1.988; H 1.823 3.617 -0.294; H 1.135 4.776 -1.445"}}, {"species": "Hf(OMe)2(OtBu)", "name": "(tert-butoxo)dimethoxohafnium", "formula": "C6H15HfO3", "spin": "doublet", "⟨S²⟩_in_ωB97M-V": 0.751, "starts_relaxed": {"by the learned potential": 32, "by DFT, until clearly higher": 2}, "in_PBE0-D3(BJ)": {"bonds_to_the_centre": [{"ligand": "OMe", "count": 2, "distances_Å": {"Hf–O": 1.91}, "bond_order": 1.0, "relaxed_force_constant_N_per_m": 410, "ligand's_intrinsic_charge_e": -0.38}, {"ligand": "OtBu", "count": 1, "distances_Å": {"Hf–O": 1.907}, "bond_order": 1.02, "relaxed_force_constant_N_per_m": 409, "ligand's_intrinsic_charge_e": -0.37}], "angles_degrees": {"O–Hf–O": [120]}, "centre's_charge_e": {"intrinsic": 1.13, "Bader": 2.07}, "centre's_intrinsic_spin_population": 1.04, "dipole_moment_D": 0.21, "highest_filled_level_eV": -4.43, "orbital_gap_eV": 3.15, "zero_point_energy_kJ_per_mol": 545.2, "entropy_at_298_K_J_per_mol_K": 566, "strongest_harmonic_infrared_bands_[cm⁻¹,km/mol]": [[1083, 330], [1224, 1214], [3010, 240], [3077, 136], [3134, 142]], "atoms_Å": "Hf 0.000 0.000 0.000; C 2.515 0.713 -2.009; O 1.458 0.418 -1.162; H 2.960 -0.204 -2.409; H 3.294 1.265 -1.474; H 2.180 1.327 -2.851; C 0.016 -2.736 1.837; O 0.031 -1.592 1.055; H -0.935 -2.832 2.372; H 0.151 -3.629 1.218; H 0.823 -2.709 2.576; C -3.856 1.226 0.383; C -2.596 2.051 0.159; C -2.381 3.022 1.311; C -2.675 2.800 -1.164; O -1.497 1.177 0.109; H -3.782 0.672 1.319; H -3.988 0.512 -0.432; H -4.739 1.867 0.428; H -3.214 3.724 1.389; H -2.298 2.476 2.253; H -1.461 3.589 1.159; H -1.757 3.367 -1.331; H -3.517 3.495 -1.170; H -2.800 2.096 -1.989"}}, {"species": "OMe", "name": "methoxyl radical", "formula": "CH3O", "smiles": "C[O]", "spin": "doublet", "⟨S²⟩_in_ωB97M-V": 0.754}], "run_times": ["search over shapes, conformers and spins, with the learned potential OrbMol-v2, 3 runs (5 to 30 atoms): 16 to 265 s each on 4 vCPUs (AMD EPYC).", "PBE0-D3(BJ) relaxations and vibrations, in the DFT code, 2 runs (25 to 30 atoms): 561 to 793 s each on 16 vCPUs (AMD EPYC).", "single points in four functionals, with PBE0's charges and bond orders, in the DFT code, 2 runs (25 to 30 atoms): 208 to 319 s each on 16 vCPUs (AMD EPYC).", "PBE0-D3(BJ) relaxations and vibrations, in the DFT code (5 atoms): 26 s on 4 vCPUs (AMD EPYC).", "single points in four functionals, with PBE0's charges and bond orders, in the DFT code (5 atoms): 17 s on 4 vCPUs (AMD EPYC).", "PBE0 single points without and with spin–orbit coupling, in the DFT code (30 atoms): 29 s on 16 vCPUs (AMD EPYC).", "CCSD(T) in a triple-zeta basis, and MP2 in a quadruple-zeta one, in the DFT code (30 atoms): 59 s on one H100.", "PBE0 single points without and with spin–orbit coupling, in the DFT code (25 atoms): 153 s on 8 vCPUs (AMD EPYC).", "CCSD(T) in a triple-zeta basis, and MP2 in a quadruple-zeta one, in the DFT code (25 atoms): 95 s on one H200.", "PBE0 single points without and with spin–orbit coupling, in the DFT code (5 atoms): 7 s on 4 vCPUs (AMD EPYC).", "CCSD(T) in a triple-zeta basis, and MP2 in a quadruple-zeta one, in the DFT code (5 atoms): 16 s on 4 vCPUs (AMD EPYC).", "PBE0-D3(BJ) single points of the two unrelaxed fragments, in the DFT code (25 atoms): 38 s on 8 vCPUs (AMD EPYC)."]}